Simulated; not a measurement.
{"formula": "Ca8As5Br", "space_group": "I-4", "property": "band gap", "method": {"name": "HSE06, without phonons or spin–orbit coupling, but for the values that name the coupling", "program": "dft", "known_error": "In our tests on 150 semiconductors to which it gave 1 to 4 eV, HSE06 missed the measured gap by 0.3 eV on average, and was up to about 1 eV too narrow in ionic ones."}, "notes": ["In our tests on 16 gaps under 4 eV, HSE06 with the coupling was 0.2 eV narrower than measured on average, and it can be 1 eV narrower in an ionic crystal."], "structure": {"cell": {"a": 8.936, "c": 8.911}, "sites": [["Ca", "8g", 0.0718, 0.3109, 0.9301], ["Ca", "8g", 0.0725, 0.1683, 0.3056], ["As", "2a", 0, 0, 0], ["As", "8g", 0.1333, 0.2489, 0.6182], ["Br", "2c", 0, 0.5, 0.25]], "relaxed_in": "r²SCAN+rVV10", "starting_structure": "a calculated one from the Alexandria database"}, "values": {"band_gap_eV": 2.12, "gap_type": "direct", "valence_top_at": "Γ", "conduction_bottom_at": "Γ", "least_direct_gap_eV": 2.12, "band_gap_with_spin_orbit_eV": 2.05}, "ground_state": {"method": "r²SCAN+rVV10", "program": "dft", "energy_above_hull_meV_per_atom": 0, "band_gap_eV": 1.84, "magnetic_order": "none"}, "notes_on_the_results": {"notes": ["The gap with spin–orbit coupling is HSE06's, less the 0.07 eV that the coupling takes from the gap in r²SCAN on this structure."]}, "run_times": {"this_property": ["HSE06 single point with band energies (14 atoms, 3×3×3 k-mesh, bands at 4 k-points): 19 s on 16 vCPUs (AMD EPYC).", "r²SCAN single point, 2 runs (14 atoms): 10 s (3×3×3 k-mesh) and 23 s (108 k-points) on 4 vCPUs (Intel Xeon).", "r²SCAN single point with band energies, 2 runs (14 atoms, 3×3×3 k-mesh): 8 s (bands at 9 k-points) and 36 s (bands at 44 k-points) on 4 vCPUs.", "r²SCAN+SOC single point with band energies (14 atoms, 3×3×3 k-mesh, with a search for the band edges over many further k-points): 35 s on 16 vCPUs (AMD EPYC).", "Together these used 20 vCPU-minutes.", "Of these, the runs added for a study of the band edges with spin–orbit coupling (methods run: r²SCAN, r²SCAN+SOC) used 14 vCPU-minutes.", "A calculation may also rest on runs that weren't added for it."]}}